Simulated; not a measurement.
{"formula": "PbVO3Cl", "space_group": "Pnma", "property": "the gap and the moments in a hybrid functional", "method": {"name": "a hybrid functional, starting from the crystal as relaxed in r²SCAN+rVV10", "program": "dft", "settings": {"hybrid": "PBE0"}, "run_in": "PBE0", "as_run": ["The DFT code calculated the crystal as relaxed in r²SCAN+rVV10, with no atom moved, in PBE0, which has 25% exact exchange at every range, with the rest of exchange and correlation from PBE."], "in_general": "Bands and any moments are made self-consistent in the hybrid from the ground state's magnetic order, with atoms held and without spin–orbit coupling. The less a crystal screens, the more exact exchange it needs. In our tests against 125 nonmagnetic solids' measured gaps, HSE06 was mostly nearer where PBE0 gave under 5 eV, which averaged 0.5 too wide. PBE0 was nearer above. Beyond 6.5 eV both fell short. The DFT code gives the levels and the moments, and our own scripts find the band edges among them.", "caveats": ["Spin–orbit coupling, which is left out, may narrow this gap. In our tests on 186 insulators with lead, pooled over methods from PBE and r²SCAN to hybrids and G₀W₀, it took 0.3 eV off the gap in the median, and up to 1.4."]}, "notes": ["The DFT code calculated the crystal as relaxed in r²SCAN+rVV10, with no atom moved, in PBE0, which has 25% exact exchange at every range, with the rest of exchange and correlation from PBE."], "structure": {"cell": {"a": 10.026, "b": 5.247, "c": 7.093}, "sites": [["Pb", "4c", 0.1743, 0.25, 0.1051], ["V", "4c", 0.0287, 0.25, 0.5684], ["O", "4c", 0.1404, 0.25, 0.7313], ["O", "8d", 0.0894, 0.0061, 0.3875], ["Cl", "4c", 0.3951, 0.25, 0.4461]], "relaxed_in": "r²SCAN+rVV10", "starting_structure": "a measured one from the Crystallography Open Database"}, "values": {"band_gap_by_PBE0_in_eV": 3.91}, "notes_on_the_results": {"notes": ["Band gap (PBE0): 3.91 eV, indirect, from Γ to the zone-boundary point k = (0.5, 0, 0.5). The least direct gap is 4.04 eV, at Γ. Spin–orbit coupling, which is left out, may narrow this gap. In our tests on 186 insulators with lead, pooled over methods from PBE and r²SCAN to hybrids and G₀W₀, it took 0.3 eV off the gap in the median, and up to 1.4. r²SCAN+rVV10's own gap is 2.29 eV, and its least direct gap is 2.39 eV. Here k is in the reciprocal axes of the conventional cell."]}, "run_times": {"this_calculation": ["PBE0 single point with band energies (24 atoms, 32 k-points, bands at 1 k-point): 46 s on 16 vCPUs (AMD EPYC)."]}}